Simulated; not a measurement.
{"formula": "LaCe2Y3S6", "space_group": "C2/m", "property": "band gap", "method": {"name": "HSE06, without phonons or spin–orbit coupling", "program": "dft", "known_error": "In our tests HSE06 left no gap in two magnets that are measured to have one of about 1 eV or more."}, "notes": ["The calculation keeps the crystal's symmetry, so it could miss a gap that needs orbitals or charges to order, or atoms to pair.", "The remaining notes are on the crystal's structure and ground state.", "r²SCAN leaves the 4f electron of trivalent Ce at the Fermi level, which can make an insulator a metal. A partly filled 4f shell has several states in r²SCAN, and a calculation can end in one that is up to 0.1 eV per atom above the lowest.", "r²SCAN can give a metal moments that are too large, or that the real one lacks, and can choose the wrong order."], "structure": {"cell": {"a": 6.877, "b": 11.988, "c": 7.051, "beta": 109.22}, "sites": [["La", "2a", 0, 0, 0], ["Ce", "4g", 0, 0.3334, 0], ["Y", "2d", 0, 0.5, 0.5], ["Y", "4h", 0, 0.1655, 0.5], ["S", "4i", 0.2464, 0, 0.7323], ["S", "8j", 0.2425, 0.3322, 0.7316]], "relaxed_in": "r²SCAN", "starting_structure": "a calculated one from the Alexandria database"}, "values": {"band_gap_eV": 0.0}, "ground_state": {"method": "r²SCAN", "program": "dft", "energy_above_hull_meV_per_atom": 1, "band_gap_eV": 0.0, "magnetic_order": "antiferromagnetic"}, "run_times": {"this_property": ["HSE06 single point with band energies, 2 runs (24 atoms, 36 k-points, bands at 11 k-points, spin-polarised): 34 to 75 min each on 32 vCPUs (Intel Xeon).", "PBEsol+U single point, 2 runs (24 atoms, 9 k-points, spin-polarised): 26 to 53 s each on 4 vCPUs (Intel Xeon).", "PBEsol+U single point (24 atoms, 9 k-points, spin-polarised): 2.1 min on 16 vCPUs (Intel Xeon).", "PBEsol+U search for the lowest filling of the orbitals (24 atoms, 9 k-points, spin-polarised, light settings): 90 s on 4 vCPUs (Intel Xeon).", "Together these used 59 vCPU-hours."]}}